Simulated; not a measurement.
{"formula": "K6Co2O7", "space_group": "P2_1/c", "property": "surface energy and band edges", "of": {"face": "(0 0 1)", "terminations": ["K, with O at 0.54 Å beneath it as cut", "KO, with CoO at 0.63 Å beneath it as cut"]}, "method": {"name": "r²SCAN+U (U = 2.3 eV on Co) on a slab", "program": "dft"}, "notes": ["The cut breaks 23.6 K–O (2.61 to 3.25 Å) and 1.7 Co–O (1.84 Å) bonds per nm², for the two new faces together.", "The slab's two sides differ, so its energy and stress are their means, and any pair of numbers is in the order of the terminations.", "With a U, the d or f electrons at a face may have several states, and no other was sought.", "The slab is bare and stoichiometric. A learned potential (PET-OMat) chose its cut.", "The remaining notes are on the crystal's structure and ground state.", "In our tests on oxides, the gap in r²SCAN with a U missed measured ones by 0.5 eV on average, and was about as often too wide as too narrow.", "r²SCAN+U can choose the wrong magnetic order, or give one to a crystal that really has none."], "caution": "Some of these results are doubtful; see the notes after them.", "values": {"mean_surface_energy_J_per_m2": null, "ionisation_energy_eV": null, "electron_affinity_eV": null}, "structure": {"cell": {"a": 6.551, "b": 9.07, "c": 11.023, "beta": 124.07}, "sites": [["K", "4e", 0.0808, 0.204, 0.2134], ["K", "4e", 0.3046, 0.5259, 0.0591], ["K", "4e", 0.4385, 0.1513, 0.0703], ["Co", "4e", 0.1883, 0.6428, 0.6357], ["O", "2a", 0, 0, 0], ["O", "4e", 0.0041, 0.1987, 0.4303], ["O", "4e", 0.2508, 0.5922, 0.8087], ["O", "4e", 0.4658, 0.6655, 0.6428]], "relaxed_in": "r²SCAN+U (U = 2.3 eV on Co)", "starting_structure": "a calculated one from the Materials Project", "slab": {"atoms": 90, "thickness_A": 27.4, "surface_cell": {"a": 6.55, "b": 9.07, "gamma": 90.0}}}, "ground_state": {"method": "r²SCAN+U", "program": "dft", "energy_above_hull_meV_per_atom": 0, "magnetic_order": "antiferromagnetic"}, "notes_on_the_results": {"notes": ["As cut, the slab has an electric field inside, from a polar cut or from charge that passes between its sides, and it wasn't relaxed. Another termination of this face needn't have one. Such a field tilts a slab's levels, and makes its energy depend on its thickness. So its figures are unreliable, and none is given as a value."], "on_the_method": {"known_error": "None applies, since it gives no value."}}, "run_times": {"this_property": ["The learned potential PET-OMat, first guess at the structure, which DFT may not use (30 atoms): 13 s on 4 vCPUs (AMD EPYC).", "The learned potential PET-OMat, screening and relaxations of candidate slabs, 4 runs: from 72 s (at most 96 atoms, 1 face) to 7.2 min (at most 96 atoms, 12 faces) on 16 vCPUs (AMD EPYC), summing to 17 min.", "r²SCAN+U relaxation in a fixed cell, 10 runs (spin-polarised, cell with vacuum): from 80 s (60 atoms, 4 k-points, 6 steps) to 18 min (90 atoms, 12 k-points, 8 steps) on 16 vCPUs, summing to 54 min.", "r²SCAN+U single point, 23 runs (spin-polarised): from 36 s (30 atoms, 36 k-points) to 8.8 min (90 atoms, 12 k-points, cell with vacuum) on 16 vCPUs, summing to 96 min.", "r²SCAN+U single point, 2 runs (90 atoms, 54 k-points, spin-polarised, cell with vacuum): 14 to 18 min each on 32 vCPUs (Intel Xeon).", "r²SCAN+U single point with band energies, 6 runs (spin-polarised): from 21 s (30 atoms, 16 k-points, bands at 1 k-point) to 11 min (90 atoms, 12 k-points, bands at 17 k-points, cell with vacuum) on 16 vCPUs, summing to 35 min.", "HSE06 single point (30 atoms, 16 k-points, spin-polarised): 86 s on 32 vCPUs (Intel Xeon).", "HSE06 single point, 2 runs (60 atoms, 4 k-points, spin-polarised, cell with vacuum): 2.8 to 6.8 min each on 16 vCPUs.", "HSE06 single point with band energies (30 atoms, 16 k-points, bands at 1 k-point, spin-polarised): 79 s on 32 vCPUs (AMD EPYC).", "Together these used 75 vCPU-hours.", "These runs were for 7 cuts of its faces together."]}}